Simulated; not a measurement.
{"formula": "CsMnSbS3", "space_group": "Cmcm", "property": "effective masses", "method": {"name": "r²SCAN+rVV10 without spin–orbit coupling or phonons, as the bare bands' conductivity masses, averaged over each edge's carriers at 300 K", "program": "The DFT code and BoltzTraP2 26.3.1", "known_error": "We have no test on magnets, whose masses depend strongly on the functional."}, "notes": ["A carrier's mass is the harmonic mean over directions.", "The distance to the next band is the least at one k-point, among the states within 0.1 eV of the edge.", "Spin–orbit coupling on its heavy atoms can change the masses markedly.", "The moments are held in their order, which a real crystal may have lost at 300 K. Another order, even of nearly the same energy, can halve or double a heavy mass.", "The remaining notes are on the crystal's structure and ground state.", "Without a U, the gap in r²SCAN+rVV10 of a compound with moments on an open d shell can be several times too narrow.", "r²SCAN+rVV10 can choose the wrong magnetic order, or give one to a crystal that really has none."], "caution": "Some of these results are doubtful; see the notes after them.", "structure": {"cell": {"a": 4.023, "b": 15.233, "c": 10.7}, "sites": [["Cs", "4c", 0, 0.2651, 0.25], ["Mn", "4c", 0, 0.5441, 0.25], ["Sb", "4a", 0, 0, 0], ["S", "4c", 0, 0.9549, 0.25], ["S", "8f", 0, 0.3808, 0.5558]], "relaxed_in": "r²SCAN+rVV10", "starting_structure": "a calculated one from the Open Quantum Materials Database"}, "values": {"electron_mass_mₑ": 0.2, "electron_masses_by_direction_mₑ": {"along c": 0.068, "along a": 11, "along b": 33}, "electron_density_of_states_mass_mₑ": 2.2, "effective_density_of_conduction_states_at_300_K_per_cm3": 8.2e+19, "distance_to_the_next_conduction_band_of_its_spin_eV": 0.0, "hole_mass_mₑ": 0.3, "hole_masses_by_direction_mₑ": {"along c": 0.12, "along a": 0.75, "along b": 3.3}, "hole_density_of_states_mass_mₑ": 0.66, "effective_density_of_valence_states_at_300_K_per_cm3": 1.4e+19, "distance_to_the_next_valence_band_of_its_spin_eV": 0.15}, "ground_state": {"method": "r²SCAN+rVV10", "program": "dft", "energy_above_hull_meV_per_atom": 65, "magnetic_order": "antiferromagnetic"}, "notes_on_the_results": {"notes": ["The real crystal may be a metal, without these band edges.", "The magnetic cell is twice as large as the crystal's primitive cell. That folds the bands, so the next band can be the same one, brought from another wavevector."]}, "run_times": {"this_property": ["r²SCAN+rVV10 single point with band energies, 7 runs (24 atoms, 60 k-points, spin-polarised): from 32 s (bands at 1 k-point) to 3.6 min (bands at 320 k-points) on 16 vCPUs (Intel Xeon), summing to 15 min.", "BoltzTraP2, band interpolation and Boltzmann transport (24 atoms, 8 bands, 702 irreducible k-points): 14 s on 4 vCPUs (AMD EPYC).", "Together these used 3.9 vCPU-hours."]}}